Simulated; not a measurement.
{"formula": "Fe6Ge2Si", "space_group": "P-62m", "property": "Bader charges", "method": {"name": "r²SCAN, with Bader's analysis of the density", "program": "our DFT code", "known_error": "In our tests on over 100 crystals, our DFT code's and VASP's mean charges of an element differed by 0.01 e in the median, and by about 0.3 e at most, in perchlorates, where our DFT code's match a calculation with all the electrons."}, "notes": ["Sites are numbered by element in the order of the structure's list, and are given only where an element's atoms differ by 0.05 e or more.", "A Bader charge is not an oxidation state: in a salt it's usually smaller, and in an alloy it also counts how the atoms share the space.", "Our own script averages the atoms' charges, and gives any maximum of the density on a bond between two like atoms of a non-metal or metalloid to those atoms.", "Electrons between the atoms, as in an electride, count as an atom's unless the density has a maximum there.", "The remaining notes are on the crystal's structure and ground state.", "r²SCAN puts the magnetic metals Cr, Fe and Co too low in energy beside many of their compounds, so one that has been made can seem unstable, most of all where that element is among its competing phases.", "r²SCAN can give a metal moments that are too large, or that the real one lacks, and can choose the wrong order."], "structure": {"cell": {"a": 6.446, "c": 3.04}, "sites": [["Fe", "3f", 0.262, 0, 0], ["Fe", "3g", 0.6151, 0, 0.5], ["Ge", "2c", "1/3", "2/3", 0], ["Si", "1b", 0, 0, 0.5]], "relaxed_in": "r²SCAN", "starting_structure": "a calculated one from the Open Quantum Materials Database"}, "values": {"mean_charges_e": {"Fe": 0.17, "Ge": -0.47, "Si": -0.07}, "charges_of_unlike_sites_e": {"Fe1": -0.02, "Fe2": 0.35}, "mean_basin_volumes_Å3": {"Fe": 11.3, "Ge": 14.9, "Si": 11.5}}, "ground_state": {"method": "r²SCAN", "program": "our DFT code", "energy_above_hull_meV_per_atom": 53, "magnetic_order": "ferromagnetic"}, "run_times": {"this_property": ["Our DFT code, r²SCAN single point with Bader charges (9 atoms, 1,024 k-points, spin-polarised): 1.9 min on 4 vCPUs (AMD EPYC)."]}}